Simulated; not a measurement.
{"series": "Core levels after adsorption of MoOCl4 on the metals, nitrides and oxides that meet in selective deposition", "what_changes": "the surface", "about": "These values are gathered from the members' own records, and the series may have further members that aren't given here. A pair of members is compared in the methods that have both. The methods disagree on it if two put it in opposite orders, each by more than any stated margin, and it's otherwise too close to tell if one is within that margin. Signs are counted likewise. A percentage is null where the mean size is within the margin. Agreement between methods doesn't show that they're right.", "quantities": [{"quantity": "Mo 3d5/2 binding energy from the Fermi level, in eV", "methods_and_checks": ["Plane-wave PAW DFT in VASP 6.6.1, as the difference of total energies with and without a core hole, corrected on a surface for the hole's periodic images. Each functional takes the same structure, which r²SCAN+rVV10 in our DFT code relaxed, mostly from a learned potential's proposal. Each element's binding energies are tied to one measured line, so the functionals' agreement on their size shows little, and it's their changes between members that test them. The runs have a frozen core, and on our test molecules r²SCAN's 2p shifts of Al, Si, P and S were on average 6 to 7% larger than all-electron PySCF's, by up to 0.6 eV, and some metals' were off by as large a share or more. A small shift whose initial- and final-state parts nearly cancel can be off by a larger one. A member with unlike atoms of an element gives the sort that its note names. Unless the quantity names an element, that atom can be of another element from one member to the next, as the one that binds comes first. Outside metals each face has its own zero, its vacuum level, so a change of binding energy between faces includes that of their potentials, and spectra wouldn't show it as it stands. Members can differ in their site and coverage, and their own records have the known errors."], "members": [{"member": "bare Cu(111)", "note": "3d5/2 of Mo in MoOCl4, bonded to O and 4 Cl, and to Cu of the surface; its sort is unchecked against measurements", "r²SCAN": 229.54, "RPBE": 229.38, "PBEsol": 229.35}, {"member": "bare Co(0001)", "note": "3d5/2 of Mo in MoOCl4, bonded to O and 4 Cl, and to 2 Co of the surface; its own record has a doubt; its sort is unchecked against measurements", "r²SCAN": 228.51, "RPBE": 228.62, "PBEsol": 228.61}, {"member": "Ru(0001), with a quarter layer of O in hcp hollows (2×2)", "note": "3d5/2 of Mo in MoOCl4, bonded to O and 4 Cl, and to O of the surface; its sort is unchecked against measurements", "r²SCAN": 229.69, "RPBE": 229.51, "PBEsol": 229.49}, {"member": "Mo(110), with half a layer of O in threefold hollows (2×1)", "note": "3d5/2 of Mo in MoOCl4, bonded to O and 4 Cl, and to O of the surface; its own record has a doubt; its sort is unchecked against measurements", "r²SCAN": 228.76, "RPBE": 228.79, "PBEsol": 228.82}, {"member": "bare TiN(100)", "note": "3d5/2 of Mo in MoOCl4, bonded to O and 4 Cl, and to N of the surface; its own record has a doubt; its sort is unchecked against measurements", "r²SCAN": 228.74, "RPBE": 228.68, "PBEsol": 228.68}, {"member": "TiN(111), with a full layer of O in the places of the next N, and H on one O in three", "note": "3d5/2 of Mo in MoOCl4, bonded to O and 4 Cl; its own record has a doubt; its sort is unchecked against measurements", "r²SCAN": 228.92, "RPBE": 228.92, "PBEsol": 228.92}], "agreement": {"margin": 0.1, "all methods": {"on_each_member's_sign": {"agree": 6, "disagree": 0}, "on_each_pair's_order": {"agree": 12, "disagree": 0, "too_close_to_tell": 3}}, "RPBE against r²SCAN": {"on_each_member's_sign": {"agree": 6, "disagree": 0}, "on_each_pair's_order": {"agree": 13, "disagree": 0, "too_close_to_tell": 2}, "mean_difference": -0.0433, "mean_absolute_difference_as_percent_of_the_mean_size": 0.0, "mean_absolute_difference_in_changes_between_members_as_percent_of_their_mean_size": 24.6}, "PBEsol against r²SCAN": {"on_each_member's_sign": {"agree": 6, "disagree": 0}, "on_each_pair's_order": {"agree": 12, "disagree": 0, "too_close_to_tell": 3}, "mean_difference": -0.0483, "mean_absolute_difference_as_percent_of_the_mean_size": 0.0, "mean_absolute_difference_in_changes_between_members_as_percent_of_their_mean_size": 27.3}}}, {"quantity": "shift from free MoOCl4's Mo bonded to O and 4 Cl, in eV", "methods_and_checks": ["Plane-wave PAW DFT in VASP 6.6.1, as the difference of total energies with and without a core hole, corrected on a surface for the hole's periodic images. Each functional takes the same structure, which r²SCAN+rVV10 in our DFT code relaxed, mostly from a learned potential's proposal. Each element's binding energies are tied to one measured line, so the functionals' agreement on their size shows little, and it's their changes between members that test them. The runs have a frozen core, and on our test molecules r²SCAN's 2p shifts of Al, Si, P and S were on average 6 to 7% larger than all-electron PySCF's, by up to 0.6 eV, and some metals' were off by as large a share or more. A small shift whose initial- and final-state parts nearly cancel can be off by a larger one. A member with unlike atoms of an element gives the sort that its note names. Unless the quantity names an element, that atom can be of another element from one member to the next, as the one that binds comes first. Outside metals each face has its own zero, its vacuum level, so a change of binding energy between faces includes that of their potentials, and spectra wouldn't show it as it stands. Members can differ in their site and coverage, and their own records have the known errors."], "members": [{"member": "bare Cu(111)", "note": "3d5/2 of Mo in MoOCl4, bonded to O and 4 Cl, and to Cu of the surface; counted from free MoOCl4's Mo bonded to O and 4 Cl; its sort is unchecked against measurements", "r²SCAN": -5.69, "RPBE": -5.57, "PBEsol": -5.26}, {"member": "bare Co(0001)", "note": "3d5/2 of Mo in MoOCl4, bonded to O and 4 Cl, and to 2 Co of the surface; counted from free MoOCl4's Mo bonded to O and 4 Cl; its own record has a doubt; its sort is unchecked against measurements", "r²SCAN": -6.55, "RPBE": -6.15, "PBEsol": -5.82}, {"member": "Ru(0001), with a quarter layer of O in hcp hollows (2×2)", "note": "3d5/2 of Mo in MoOCl4, bonded to O and 4 Cl, and to O of the surface; counted from free MoOCl4's Mo bonded to O and 4 Cl; its sort is unchecked against measurements", "r²SCAN": -5.18, "RPBE": -5.02, "PBEsol": -4.74}, {"member": "Mo(110), with half a layer of O in threefold hollows (2×1)", "note": "3d5/2 of Mo in MoOCl4, bonded to O and 4 Cl, and to O of the surface; counted from free MoOCl4's Mo bonded to O and 4 Cl; its own record has a doubt; its sort is unchecked against measurements", "r²SCAN": -6.22, "RPBE": -5.86, "PBEsol": -5.56}, {"member": "bare TiN(100)", "note": "3d5/2 of Mo in MoOCl4, bonded to O and 4 Cl, and to N of the surface; counted from free MoOCl4's Mo bonded to O and 4 Cl; its own record has a doubt; its sort is unchecked against measurements", "r²SCAN": -8.63, "RPBE": -8.25, "PBEsol": -7.94}, {"member": "TiN(111), with a full layer of O in the places of the next N, and H on one O in three", "note": "3d5/2 of Mo in MoOCl4, bonded to O and 4 Cl; counted from free MoOCl4's Mo bonded to O and 4 Cl; its own record has a doubt; its sort is unchecked against measurements", "r²SCAN": -7.68, "RPBE": -7.29, "PBEsol": -7.06}, {"member": "Si(100)-(2×1), with one H on each dimer atom", "note": "3d5/2 of Mo in MoOCl4, bonded to O and 4 Cl; counted from free MoOCl4's Mo bonded to O and 4 Cl; its own record has a doubt; its sort is unchecked against measurements. Its energy was slow to settle, probably as electrons drifted into a level that the hole pulls down, so every functional's value may include some or all of that transfer.", "r²SCAN": -4.91, "HSE06": -5.0, "PBEsol": -4.83}, {"member": "hydroxylated monoclinic HfO₂(-111), with 2.3 terminal OH and 2.3 bridging OH per nm²", "note": "3d5/2 of Mo in MoOCl4, bonded to O and 4 Cl, and to O of the surface; counted from free MoOCl4's Mo bonded to O and 4 Cl; its own record has a doubt; its sort is unchecked against measurements. Its energy was slow to settle, probably as electrons drifted into a level that the hole pulls down, so every functional's value may include some or all of that transfer.", "r²SCAN": -2.31, "HSE06": -2.1, "PBEsol": -2.35}, {"member": "amorphous SiO₂ with 4.1 OH per nm²", "note": "3d5/2 of Mo in MoOCl4, bonded to O and 4 Cl, and to O of the surface; counted from free MoOCl4's Mo bonded to O and 4 Cl; its own record has a doubt; its sort is unchecked against measurements. Its energy was slow to settle, probably as electrons drifted into a level that the hole pulls down, so every functional's value may include some or all of that transfer. Its values, but for PBEsol's, are from a second start, which stops sooner, with less transfer of electrons, and where a transfer is real the first may be the better.", "HSE06": -0.85, "PBEsol": -0.95}, {"member": "α-cristobalite SiO₂(101) with 4.9 single silanols per nm²", "note": "3d5/2 of Mo in MoOCl4, bonded to O and 4 Cl, and to O of the surface; counted from free MoOCl4's Mo bonded to O and 4 Cl; its own record has a doubt; its sort is unchecked against measurements. Its energy was slow to settle, probably as electrons drifted into a level that the hole pulls down, so every functional's value may include some or all of that transfer. Its values, but for PBEsol's, are from a second start, which stops sooner, with less transfer of electrons, and where a transfer is real the first may be the better.", "HSE06": -0.9, "PBEsol": -1.01}]}, {"quantity": "Cl 2p3/2 binding energy from the Fermi level, in eV", "methods_and_checks": ["Plane-wave PAW DFT in VASP 6.6.1, as the difference of total energies with and without a core hole, corrected on a surface for the hole's periodic images. Each functional takes the same structure, which r²SCAN+rVV10 in our DFT code relaxed, mostly from a learned potential's proposal. Each element's binding energies are tied to one measured line, so the functionals' agreement on their size shows little, and it's their changes between members that test them. The runs have a frozen core, and on our test molecules r²SCAN's 2p shifts of Al, Si, P and S were on average 6 to 7% larger than all-electron PySCF's, by up to 0.6 eV, and some metals' were off by as large a share or more. A small shift whose initial- and final-state parts nearly cancel can be off by a larger one. A member with unlike atoms of an element gives the sort that its note names. Unless the quantity names an element, that atom can be of another element from one member to the next, as the one that binds comes first. Outside metals each face has its own zero, its vacuum level, so a change of binding energy between faces includes that of their potentials, and spectra wouldn't show it as it stands. Members can differ in their site and coverage, and their own records have the known errors."], "members": [{"member": "bare Cu(111)", "note": "2p3/2 of Cl in MoOCl4, bonded to Mo, and to 2 Cu of the surface; its sort is unchecked against measurements", "r²SCAN": 198.76, "RPBE": 198.83, "PBEsol": 198.87}, {"member": "bare Co(0001)", "note": "2p3/2 of Cl in MoOCl4, bonded to Mo, and to 3 Co of the surface; its sort is unchecked against measurements", "r²SCAN": 198.82, "RPBE": 198.83, "PBEsol": 198.88}, {"member": "Ru(0001), with a quarter layer of O in hcp hollows (2×2)", "note": "2p3/2 of Cl in MoOCl4, bonded to Mo, and to 2 Ru of the surface; its sort is unchecked against measurements", "r²SCAN": 198.76, "RPBE": 198.84, "PBEsol": 198.92}, {"member": "Mo(110), with half a layer of O in threefold hollows (2×1)", "note": "2p3/2 of Cl in MoOCl4, bonded to Mo, and to 2 Mo of the surface; its own record has a doubt; its sort is unchecked against measurements", "r²SCAN": 198.75, "RPBE": 198.81, "PBEsol": 198.89}, {"member": "bare TiN(100)", "note": "2p3/2 of Cl in MoOCl4, bonded to Mo, and to Ti of the surface; its own record has a doubt; its sort is unchecked against measurements", "r²SCAN": 198.75, "RPBE": 198.78, "PBEsol": 198.81}, {"member": "TiN(111), with a full layer of O in the places of the next N, and H on one O in three", "note": "2p3/2 of Cl in MoOCl4, bonded to Mo, and to Ti of the surface; the mean of 1 at 198.52 and 1 at 198.94 in r²SCAN; its sort is unchecked against measurements", "r²SCAN": 198.73, "RPBE": 198.73, "PBEsol": 198.79}], "agreement": {"margin": 0.1, "all methods": {"on_each_member's_sign": {"agree": 6, "disagree": 0}, "on_each_pair's_order": {"agree": 0, "disagree": 0, "too_close_to_tell": 15}}, "RPBE against r²SCAN": {"on_each_member's_sign": {"agree": 6, "disagree": 0}, "on_each_pair's_order": {"agree": 0, "disagree": 0, "too_close_to_tell": 15}, "mean_difference": 0.0417, "mean_absolute_difference_as_percent_of_the_mean_size": 0.0, "mean_absolute_difference_in_changes_between_members_as_percent_of_their_mean_size": null}, "PBEsol against r²SCAN": {"on_each_member's_sign": {"agree": 6, "disagree": 0}, "on_each_pair's_order": {"agree": 0, "disagree": 0, "too_close_to_tell": 15}, "mean_difference": 0.0983, "mean_absolute_difference_as_percent_of_the_mean_size": 0.0, "mean_absolute_difference_in_changes_between_members_as_percent_of_their_mean_size": null}}}, {"quantity": "shift from free MoOCl4's Cl bonded to Mo, in eV", "methods_and_checks": ["Plane-wave PAW DFT in VASP 6.6.1, as the difference of total energies with and without a core hole, corrected on a surface for the hole's periodic images. Each functional takes the same structure, which r²SCAN+rVV10 in our DFT code relaxed, mostly from a learned potential's proposal. Each element's binding energies are tied to one measured line, so the functionals' agreement on their size shows little, and it's their changes between members that test them. The runs have a frozen core, and on our test molecules r²SCAN's 2p shifts of Al, Si, P and S were on average 6 to 7% larger than all-electron PySCF's, by up to 0.6 eV, and some metals' were off by as large a share or more. A small shift whose initial- and final-state parts nearly cancel can be off by a larger one. A member with unlike atoms of an element gives the sort that its note names. Unless the quantity names an element, that atom can be of another element from one member to the next, as the one that binds comes first. Outside metals each face has its own zero, its vacuum level, so a change of binding energy between faces includes that of their potentials, and spectra wouldn't show it as it stands. Members can differ in their site and coverage, and their own records have the known errors."], "members": [{"member": "bare Cu(111)", "note": "2p3/2 of Cl in MoOCl4, bonded to Mo, and to 2 Cu of the surface; counted from free MoOCl4's Cl bonded to Mo; its sort is unchecked against measurements", "r²SCAN": -2.18, "RPBE": -2.24, "PBEsol": -2.01}, {"member": "bare Co(0001)", "note": "2p3/2 of Cl in MoOCl4, bonded to Mo, and to 3 Co of the surface; counted from free MoOCl4's Cl bonded to Mo; its sort is unchecked against measurements", "r²SCAN": -1.95, "RPBE": -2.07, "PBEsol": -1.83}, {"member": "Ru(0001), with a quarter layer of O in hcp hollows (2×2)", "note": "2p3/2 of Cl in MoOCl4, bonded to Mo, and to 2 Ru of the surface; counted from free MoOCl4's Cl bonded to Mo; its sort is unchecked against measurements", "r²SCAN": -1.82, "RPBE": -1.82, "PBEsol": -1.59}, {"member": "Mo(110), with half a layer of O in threefold hollows (2×1)", "note": "2p3/2 of Cl in MoOCl4, bonded to Mo, and to 2 Mo of the surface; counted from free MoOCl4's Cl bonded to Mo; its own record has a doubt; its sort is unchecked against measurements", "r²SCAN": -1.95, "RPBE": -1.98, "PBEsol": -1.77}, {"member": "bare TiN(100)", "note": "2p3/2 of Cl in MoOCl4, bonded to Mo, and to Ti of the surface; counted from free MoOCl4's Cl bonded to Mo; its own record has a doubt; its sort is unchecked against measurements", "r²SCAN": -4.33, "RPBE": -4.27, "PBEsol": -4.1}, {"member": "TiN(111), with a full layer of O in the places of the next N, and H on one O in three", "note": "2p3/2 of Cl in MoOCl4, bonded to Mo, and to Ti of the surface; the mean of 1 at -3.79 and 1 at -3.37 in r²SCAN; counted from free MoOCl4's Cl bonded to Mo; its sort is unchecked against measurements", "r²SCAN": -3.58, "RPBE": -3.6, "PBEsol": -3.47}, {"member": "Si(100)-(2×1), with one H on each dimer atom", "note": "2p3/2 of Cl in MoOCl4, bonded to Mo, and to Si of the surface; counted from free MoOCl4's Cl bonded to Mo; its own record has a doubt; its sort is unchecked against measurements", "r²SCAN": -1.55, "HSE06": -1.59, "PBEsol": -1.64}, {"member": "hydroxylated α-Al₂O₃(0001), with 15.3 bridging OH per nm²", "note": "2p3/2 of Cl in MoOCl4, bonded to Mo; the mean of 1 at -3.50 and 3 at -3.08 in r²SCAN; counted from free MoOCl4's Cl bonded to Mo; its own record has a doubt; its sort is unchecked against measurements. At least one line's energy was slow to settle, probably as electrons drifted into a level that the hole pulls down, so every functional's value may include some or all of that transfer. At least one line's values, but for PBEsol's, are from a second start, which stops sooner, with less transfer of electrons, and where a transfer is real the first may be the better.", "r²SCAN": -3.19, "HSE06": -3.05, "PBEsol": -3.24}, {"member": "hydroxylated monoclinic HfO₂(-111), with 2.3 terminal OH and 2.3 bridging OH per nm²", "note": "2p3/2 of Cl in MoOCl4, bonded to Mo, and to Hf of the surface; the mean of 1 at -2.40 and 1 at -1.99 in r²SCAN; counted from free MoOCl4's Cl bonded to Mo; its own record has a doubt; its sort is unchecked against measurements", "r²SCAN": -2.19, "HSE06": -2.2, "PBEsol": -2.2}, {"member": "amorphous SiO₂ with 4.1 OH per nm²", "note": "2p3/2 of Cl in MoOCl4, bonded to Mo; counted from free MoOCl4's Cl bonded to Mo; its sort is unchecked against measurements", "r²SCAN": -1.01, "HSE06": -1.02, "PBEsol": -1.05}, {"member": "α-cristobalite SiO₂(101) with 4.9 single silanols per nm²", "note": "2p3/2 of Cl in MoOCl4, bonded to Mo; counted from free MoOCl4's Cl bonded to Mo; its sort is unchecked against measurements", "r²SCAN": -1.05, "HSE06": -1.06, "PBEsol": -1.09}], "agreement": {"margin": 0.1, "all methods": {"on_each_member's_sign": {"agree": 11, "disagree": 0}, "on_each_pair's_order": {"agree": 51, "disagree": 0, "too_close_to_tell": 4}}, "PBEsol against r²SCAN": {"on_each_member's_sign": {"agree": 11, "disagree": 0}, "on_each_pair's_order": {"agree": 51, "disagree": 0, "too_close_to_tell": 4}, "mean_difference": 0.0736, "mean_absolute_difference_as_percent_of_the_mean_size": 5.1, "mean_absolute_difference_in_changes_between_members_as_percent_of_their_mean_size": 12.1}, "RPBE against r²SCAN": {"on_each_member's_sign": {"agree": 6, "disagree": 0}, "on_each_pair's_order": {"agree": 14, "disagree": 0, "too_close_to_tell": 1}, "mean_difference": -0.0283, "mean_absolute_difference_as_percent_of_the_mean_size": 1.8, "mean_absolute_difference_in_changes_between_members_as_percent_of_their_mean_size": 6.2}, "HSE06 against r²SCAN": {"on_each_member's_sign": {"agree": 5, "disagree": 0}, "on_each_pair's_order": {"agree": 9, "disagree": 0, "too_close_to_tell": 1}, "mean_difference": 0.014, "mean_absolute_difference_as_percent_of_the_mean_size": 2.3, "mean_absolute_difference_in_changes_between_members_as_percent_of_their_mean_size": 6.5}}}, {"quantity": "O 1s binding energy from the Fermi level, in eV", "methods_and_checks": ["Plane-wave PAW DFT in VASP 6.6.1, as the difference of total energies with and without a core hole, corrected on a surface for the hole's periodic images. Each functional takes the same structure, which r²SCAN+rVV10 in our DFT code relaxed, mostly from a learned potential's proposal. Each element's binding energies are tied to one measured line, so the functionals' agreement on their size shows little, and it's their changes between members that test them. The runs have a frozen core, and on our test molecules r²SCAN's 2p shifts of Al, Si, P and S were on average 6 to 7% larger than all-electron PySCF's, by up to 0.6 eV, and some metals' were off by as large a share or more. A small shift whose initial- and final-state parts nearly cancel can be off by a larger one. A member with unlike atoms of an element gives the sort that its note names. Unless the quantity names an element, that atom can be of another element from one member to the next, as the one that binds comes first. Outside metals each face has its own zero, its vacuum level, so a change of binding energy between faces includes that of their potentials, and spectra wouldn't show it as it stands. Members can differ in their site and coverage, and their own records have the known errors."], "members": [{"member": "bare Cu(111)", "note": "1s of O in MoOCl4, bonded to Mo; its own record has a doubt; its sort is unchecked against measurements", "r²SCAN": 530.89, "RPBE": 530.92, "PBEsol": 531.05}, {"member": "bare Co(0001)", "note": "1s of O in MoOCl4, bonded to Mo, and to 3 Co of the surface; its sort is unchecked against measurements", "r²SCAN": 530.43, "RPBE": 530.65, "PBEsol": 530.92}, {"member": "Ru(0001), with a quarter layer of O in hcp hollows (2×2)", "note": "1s of O in MoOCl4, bonded to Mo, and to Ru of the surface; its sort is unchecked against measurements", "r²SCAN": 530.34, "RPBE": 530.36, "PBEsol": 530.54}, {"member": "Mo(110), with half a layer of O in threefold hollows (2×1)", "note": "1s of O in MoOCl4, bonded to Mo, and to 3 Mo of the surface; its own record has a doubt; its sort is unchecked against measurements", "r²SCAN": 530.66, "RPBE": 530.73, "PBEsol": 531.0}, {"member": "bare TiN(100)", "note": "1s of O in MoOCl4, bonded to Mo, and to Ti of the surface; its own record has a doubt; its sort is unchecked against measurements", "r²SCAN": 529.46, "RPBE": 529.5, "PBEsol": 529.68}, {"member": "TiN(111), with a full layer of O in the places of the next N, and H on one O in three", "note": "1s of O in MoOCl4, bonded to Mo, and to Ti of the surface; its sort is unchecked against measurements", "r²SCAN": 530.15, "RPBE": 530.2, "PBEsol": 530.42}], "agreement": {"margin": 0.1, "all methods": {"on_each_member's_sign": {"agree": 6, "disagree": 0}, "on_each_pair's_order": {"agree": 12, "disagree": 0, "too_close_to_tell": 3}}, "RPBE against r²SCAN": {"on_each_member's_sign": {"agree": 6, "disagree": 0}, "on_each_pair's_order": {"agree": 13, "disagree": 0, "too_close_to_tell": 2}, "mean_difference": 0.0717, "mean_absolute_difference_as_percent_of_the_mean_size": 0.0, "mean_absolute_difference_in_changes_between_members_as_percent_of_their_mean_size": 12.9}, "PBEsol against r²SCAN": {"on_each_member's_sign": {"agree": 6, "disagree": 0}, "on_each_pair's_order": {"agree": 12, "disagree": 0, "too_close_to_tell": 3}, "mean_difference": 0.28, "mean_absolute_difference_as_percent_of_the_mean_size": 0.1, "mean_absolute_difference_in_changes_between_members_as_percent_of_their_mean_size": 24.2}}}, {"quantity": "shift from free MoOCl4's O bonded to Mo, in eV", "methods_and_checks": ["Plane-wave PAW DFT in VASP 6.6.1, as the difference of total energies with and without a core hole, corrected on a surface for the hole's periodic images. Each functional takes the same structure, which r²SCAN+rVV10 in our DFT code relaxed, mostly from a learned potential's proposal. Each element's binding energies are tied to one measured line, so the functionals' agreement on their size shows little, and it's their changes between members that test them. The runs have a frozen core, and on our test molecules r²SCAN's 2p shifts of Al, Si, P and S were on average 6 to 7% larger than all-electron PySCF's, by up to 0.6 eV, and some metals' were off by as large a share or more. A small shift whose initial- and final-state parts nearly cancel can be off by a larger one. A member with unlike atoms of an element gives the sort that its note names. Unless the quantity names an element, that atom can be of another element from one member to the next, as the one that binds comes first. Outside metals each face has its own zero, its vacuum level, so a change of binding energy between faces includes that of their potentials, and spectra wouldn't show it as it stands. Members can differ in their site and coverage, and their own records have the known errors."], "members": [{"member": "bare Cu(111)", "note": "1s of O in MoOCl4, bonded to Mo; counted from free MoOCl4's O bonded to Mo; its own record has a doubt; its sort is unchecked against measurements", "r²SCAN": -3.37, "RPBE": -3.39, "PBEsol": -3.14}, {"member": "bare Co(0001)", "note": "1s of O in MoOCl4, bonded to Mo, and to 3 Co of the surface; counted from free MoOCl4's O bonded to Mo; its sort is unchecked against measurements", "r²SCAN": -3.67, "RPBE": -3.49, "PBEsol": -3.09}, {"member": "Ru(0001), with a quarter layer of O in hcp hollows (2×2)", "note": "1s of O in MoOCl4, bonded to Mo, and to Ru of the surface; counted from free MoOCl4's O bonded to Mo; its sort is unchecked against measurements", "r²SCAN": -3.57, "RPBE": -3.54, "PBEsol": -3.27}, {"member": "Mo(110), with half a layer of O in threefold hollows (2×1)", "note": "1s of O in MoOCl4, bonded to Mo, and to 3 Mo of the surface; counted from free MoOCl4's O bonded to Mo; its own record has a doubt; its sort is unchecked against measurements", "r²SCAN": -3.36, "RPBE": -3.29, "PBEsol": -2.96}, {"member": "bare TiN(100)", "note": "1s of O in MoOCl4, bonded to Mo, and to Ti of the surface; counted from free MoOCl4's O bonded to Mo; its own record has a doubt; its sort is unchecked against measurements", "r²SCAN": -6.95, "RPBE": -6.8, "PBEsol": -6.53}, {"member": "TiN(111), with a full layer of O in the places of the next N, and H on one O in three", "note": "1s of O in MoOCl4, bonded to Mo, and to Ti of the surface; counted from free MoOCl4's O bonded to Mo; its sort is unchecked against measurements", "r²SCAN": -5.49, "RPBE": -5.37, "PBEsol": -5.14}, {"member": "Si(100)-(2×1), with one H on each dimer atom", "note": "1s of O in MoOCl4, bonded to Mo, and to Si of the surface; counted from free MoOCl4's O bonded to Mo; its own record has a doubt; its sort is unchecked against measurements", "r²SCAN": -3.45, "HSE06": -3.61, "PBEsol": -3.35}, {"member": "hydroxylated α-Al₂O₃(0001), with 15.3 bridging OH per nm²", "note": "1s of O in MoOCl4, bonded to Mo; counted from free MoOCl4's O bonded to Mo; its own record has a doubt; its sort is unchecked against measurements. Its energy was slow to settle, probably as electrons drifted into a level that the hole pulls down, so every functional's value may include some or all of that transfer. Its values, but for PBEsol's, are from a second start, which stops sooner, with less transfer of electrons, and where a transfer is real the first may be the better.", "r²SCAN": -3.36, "HSE06": -3.23, "PBEsol": -3.41}, {"member": "hydroxylated monoclinic HfO₂(-111), with 2.3 terminal OH and 2.3 bridging OH per nm²", "note": "1s of O in MoOCl4, bonded to Mo; counted from free MoOCl4's O bonded to Mo; its own record has a doubt; its sort is unchecked against measurements. Its energy was slow to settle, probably as electrons drifted into a level that the hole pulls down, so every functional's value may include some or all of that transfer.", "r²SCAN": -2.38, "HSE06": -2.29, "PBEsol": -2.43}, {"member": "amorphous SiO₂ with 4.1 OH per nm²", "note": "1s of O in MoOCl4, bonded to Mo; counted from free MoOCl4's O bonded to Mo; its sort is unchecked against measurements", "r²SCAN": -1.14, "HSE06": -1.09, "PBEsol": -1.19}, {"member": "α-cristobalite SiO₂(101) with 4.9 single silanols per nm²", "note": "1s of O in MoOCl4, bonded to Mo; counted from free MoOCl4's O bonded to Mo; its sort is unchecked against measurements", "r²SCAN": -1.13, "HSE06": -1.09, "PBEsol": -1.19}], "agreement": {"margin": 0.1, "all methods": {"on_each_member's_sign": {"agree": 11, "disagree": 0}, "on_each_pair's_order": {"agree": 42, "disagree": 3, "too_close_to_tell": 10}}, "PBEsol against r²SCAN": {"on_each_member's_sign": {"agree": 11, "disagree": 0}, "on_each_pair's_order": {"agree": 42, "disagree": 3, "too_close_to_tell": 10}, "mean_difference": 0.197, "mean_absolute_difference_as_percent_of_the_mean_size": 6.8, "mean_absolute_difference_in_changes_between_members_as_percent_of_their_mean_size": 14.6}, "RPBE against r²SCAN": {"on_each_member's_sign": {"agree": 6, "disagree": 0}, "on_each_pair's_order": {"agree": 12, "disagree": 0, "too_close_to_tell": 3}, "mean_difference": 0.0883, "mean_absolute_difference_as_percent_of_the_mean_size": 2.2, "mean_absolute_difference_in_changes_between_members_as_percent_of_their_mean_size": 5.8}, "HSE06 against r²SCAN": {"on_each_member's_sign": {"agree": 5, "disagree": 0}, "on_each_pair's_order": {"agree": 8, "disagree": 0, "too_close_to_tell": 2}, "mean_difference": 0.03, "mean_absolute_difference_as_percent_of_the_mean_size": 4.1, "mean_absolute_difference_in_changes_between_members_as_percent_of_their_mean_size": 9.2}}}, {"quantity": "shift from the substrate's own line, of a surface atom that the species has changed, in eV", "methods_and_checks": ["Plane-wave PAW DFT in VASP 6.6.1, as the difference of total energies with and without a core hole, corrected on a surface for the hole's periodic images. Each functional takes the same structure, which r²SCAN+rVV10 in our DFT code relaxed, mostly from a learned potential's proposal. Each element's binding energies are tied to one measured line, so the functionals' agreement on their size shows little, and it's their changes between members that test them. The runs have a frozen core, and on our test molecules r²SCAN's 2p shifts of Al, Si, P and S were on average 6 to 7% larger than all-electron PySCF's, by up to 0.6 eV, and some metals' were off by as large a share or more. A small shift whose initial- and final-state parts nearly cancel can be off by a larger one. A member with unlike atoms of an element gives the sort that its note names. Unless the quantity names an element, that atom can be of another element from one member to the next, as the one that binds comes first. Outside metals each face has its own zero, its vacuum level, so a change of binding energy between faces includes that of their potentials, and spectra wouldn't show it as it stands. Members can differ in their site and coverage, and their own records have the known errors."], "members": [{"member": "bare Cu(111)", "note": "2p3/2 of surface Cu bonded to 9 Cu, and to Cl of the species; its sort is unchecked against measurements", "r²SCAN": -0.16, "RPBE": -0.17, "PBEsol": -0.17}, {"member": "bare Co(0001)", "note": "2p3/2 of surface Co bonded to 9 Co, and to O of the species; its own record has a doubt; its sort is unchecked against measurements", "r²SCAN": -0.04, "RPBE": -0.07, "PBEsol": -0.08}, {"member": "Ru(0001), with a quarter layer of O in hcp hollows (2×2)", "note": "3d5/2 of surface Ru bonded to 9 Ru, and to O of the species; its sort is unchecked against measurements", "r²SCAN": -0.33, "RPBE": -0.3, "PBEsol": -0.27}, {"member": "Mo(110), with half a layer of O in threefold hollows (2×1)", "note": "3d5/2 of surface Mo bonded to O and 10 Mo, and to O of the species; its own record has a doubt; its sort is unchecked against measurements", "r²SCAN": 0.28, "RPBE": 0.25, "PBEsol": 0.24}, {"member": "Si(100)-(2×1), with one H on each dimer atom", "note": "2p3/2 of surface Si bonded to 2 Si, and to O and Cl of the species; its own record has a doubt; its sort is unchecked against measurements", "r²SCAN": 1.92, "HSE06": 1.99, "PBEsol": 1.69}, {"member": "hydroxylated α-Al₂O₃(0001), with 15.3 bridging OH per nm²", "note": "1s of surface O bonded to H and Al, and to Mo of the species; its own record has a doubt; its sort is unchecked against measurements. Its energy was slow to settle, probably as electrons drifted into a level that the hole pulls down, so every functional's value may include some or all of that transfer. Its values, but for PBEsol's, are from a second start, which stops sooner, with less transfer of electrons, and where a transfer is real the first may be the better.", "HSE06": 1.82, "PBEsol": 1.58}, {"member": "hydroxylated monoclinic HfO₂(-111), with 2.3 terminal OH and 2.3 bridging OH per nm²", "note": "4f7/2 of surface Hf bonded to 6 O, and to Cl of the species; its own record has a doubt; its sort is unchecked against measurements", "r²SCAN": -0.07, "HSE06": -0.06, "PBEsol": -0.08}, {"member": "amorphous SiO₂ with 4.1 OH per nm²", "note": "1s of surface O bonded to H and Si, and to Mo of the species; its sort is unchecked against measurements", "r²SCAN": 0.13, "HSE06": 0.19, "PBEsol": 0.11}, {"member": "α-cristobalite SiO₂(101) with 4.9 single silanols per nm²", "note": "1s of surface O bonded to H and Si, and to Mo of the species; its sort is unchecked against measurements", "r²SCAN": 0.74, "HSE06": 0.78, "PBEsol": 0.66}]}, {"quantity": "Mo 3d5/2 binding energy from the clean face's vacuum level, in eV", "methods_and_checks": ["Plane-wave PAW DFT in VASP 6.6.1, as the difference of total energies with and without a core hole, corrected on a surface for the hole's periodic images. Each functional takes the same structure, which r²SCAN+rVV10 in our DFT code relaxed, mostly from a learned potential's proposal. Each element's binding energies are tied to one measured line, so the functionals' agreement on their size shows little, and it's their changes between members that test them. The runs have a frozen core, and on our test molecules r²SCAN's 2p shifts of Al, Si, P and S were on average 6 to 7% larger than all-electron PySCF's, by up to 0.6 eV, and some metals' were off by as large a share or more. A small shift whose initial- and final-state parts nearly cancel can be off by a larger one. A member with unlike atoms of an element gives the sort that its note names. Unless the quantity names an element, that atom can be of another element from one member to the next, as the one that binds comes first. Outside metals each face has its own zero, its vacuum level, so a change of binding energy between faces includes that of their potentials, and spectra wouldn't show it as it stands. Members can differ in their site and coverage, and their own records have the known errors."], "members": [{"member": "Si(100)-(2×1), with one H on each dimer atom", "note": "3d5/2 of Mo in MoOCl4, bonded to O and 4 Cl; its own record has a doubt; its sort is unchecked against measurements. Its energy was slow to settle, probably as electrons drifted into a level that the hole pulls down, so every functional's value may include some or all of that transfer.", "r²SCAN": 235.16, "HSE06": 235.79, "PBEsol": 234.7}, {"member": "hydroxylated monoclinic HfO₂(-111), with 2.3 terminal OH and 2.3 bridging OH per nm²", "note": "3d5/2 of Mo in MoOCl4, bonded to O and 4 Cl, and to O of the surface; its own record has a doubt; its sort is unchecked against measurements. Its energy was slow to settle, probably as electrons drifted into a level that the hole pulls down, so every functional's value may include some or all of that transfer.", "r²SCAN": 237.76, "HSE06": 238.69, "PBEsol": 237.19}, {"member": "amorphous SiO₂ with 4.1 OH per nm²", "note": "3d5/2 of Mo in MoOCl4, bonded to O and 4 Cl, and to O of the surface; its own record has a doubt; its sort is unchecked against measurements. Its energy was slow to settle, probably as electrons drifted into a level that the hole pulls down, so every functional's value may include some or all of that transfer. Its values, but for PBEsol's, are from a second start, which stops sooner, with less transfer of electrons, and where a transfer is real the first may be the better.", "HSE06": 239.94, "PBEsol": 238.58}, {"member": "α-cristobalite SiO₂(101) with 4.9 single silanols per nm²", "note": "3d5/2 of Mo in MoOCl4, bonded to O and 4 Cl, and to O of the surface; its own record has a doubt; its sort is unchecked against measurements. Its energy was slow to settle, probably as electrons drifted into a level that the hole pulls down, so every functional's value may include some or all of that transfer. Its values, but for PBEsol's, are from a second start, which stops sooner, with less transfer of electrons, and where a transfer is real the first may be the better.", "HSE06": 239.88, "PBEsol": 238.52}]}, {"quantity": "Cl 2p3/2 binding energy from the clean face's vacuum level, in eV", "methods_and_checks": ["Plane-wave PAW DFT in VASP 6.6.1, as the difference of total energies with and without a core hole, corrected on a surface for the hole's periodic images. Each functional takes the same structure, which r²SCAN+rVV10 in our DFT code relaxed, mostly from a learned potential's proposal. Each element's binding energies are tied to one measured line, so the functionals' agreement on their size shows little, and it's their changes between members that test them. The runs have a frozen core, and on our test molecules r²SCAN's 2p shifts of Al, Si, P and S were on average 6 to 7% larger than all-electron PySCF's, by up to 0.6 eV, and some metals' were off by as large a share or more. A small shift whose initial- and final-state parts nearly cancel can be off by a larger one. A member with unlike atoms of an element gives the sort that its note names. Unless the quantity names an element, that atom can be of another element from one member to the next, as the one that binds comes first. Outside metals each face has its own zero, its vacuum level, so a change of binding energy between faces includes that of their potentials, and spectra wouldn't show it as it stands. Members can differ in their site and coverage, and their own records have the known errors."], "members": [{"member": "Si(100)-(2×1), with one H on each dimer atom", "note": "2p3/2 of Cl in MoOCl4, bonded to Mo, and to Si of the surface; its own record has a doubt; its sort is unchecked against measurements", "r²SCAN": 204.24, "HSE06": 204.25, "PBEsol": 204.17}, {"member": "hydroxylated α-Al₂O₃(0001), with 15.3 bridging OH per nm²", "note": "2p3/2 of Cl in MoOCl4, bonded to Mo; the mean of 1 at 202.29 and 3 at 202.71 in r²SCAN; its own record has a doubt; its sort is unchecked against measurements. At least one line's energy was slow to settle, probably as electrons drifted into a level that the hole pulls down, so every functional's value may include some or all of that transfer. At least one line's values, but for PBEsol's, are from a second start, which stops sooner, with less transfer of electrons, and where a transfer is real the first may be the better.", "r²SCAN": 202.6, "HSE06": 202.79, "PBEsol": 202.57}, {"member": "hydroxylated monoclinic HfO₂(-111), with 2.3 terminal OH and 2.3 bridging OH per nm²", "note": "2p3/2 of Cl in MoOCl4, bonded to Mo, and to Hf of the surface; the mean of 1 at 203.40 and 1 at 203.80 in r²SCAN; its own record has a doubt; its sort is unchecked against measurements", "r²SCAN": 203.6, "HSE06": 203.65, "PBEsol": 203.62}, {"member": "amorphous SiO₂ with 4.1 OH per nm²", "note": "2p3/2 of Cl in MoOCl4, bonded to Mo; its sort is unchecked against measurements", "r²SCAN": 204.78, "HSE06": 204.82, "PBEsol": 204.76}, {"member": "α-cristobalite SiO₂(101) with 4.9 single silanols per nm²", "note": "2p3/2 of Cl in MoOCl4, bonded to Mo; its sort is unchecked against measurements", "r²SCAN": 204.74, "HSE06": 204.78, "PBEsol": 204.72}], "agreement": {"margin": 0.1, "all methods": {"on_each_member's_sign": {"agree": 5, "disagree": 0}, "on_each_pair's_order": {"agree": 9, "disagree": 0, "too_close_to_tell": 1}}, "HSE06 against r²SCAN": {"on_each_member's_sign": {"agree": 5, "disagree": 0}, "on_each_pair's_order": {"agree": 9, "disagree": 0, "too_close_to_tell": 1}, "mean_difference": 0.066, "mean_absolute_difference_as_percent_of_the_mean_size": 0.0, "mean_absolute_difference_in_changes_between_members_as_percent_of_their_mean_size": 6.7}, "PBEsol against r²SCAN": {"on_each_member's_sign": {"agree": 5, "disagree": 0}, "on_each_pair's_order": {"agree": 9, "disagree": 0, "too_close_to_tell": 1}, "mean_difference": -0.024, "mean_absolute_difference_as_percent_of_the_mean_size": 0.0, "mean_absolute_difference_in_changes_between_members_as_percent_of_their_mean_size": 3.5}}}, {"quantity": "O 1s binding energy from the clean face's vacuum level, in eV", "methods_and_checks": ["Plane-wave PAW DFT in VASP 6.6.1, as the difference of total energies with and without a core hole, corrected on a surface for the hole's periodic images. Each functional takes the same structure, which r²SCAN+rVV10 in our DFT code relaxed, mostly from a learned potential's proposal. Each element's binding energies are tied to one measured line, so the functionals' agreement on their size shows little, and it's their changes between members that test them. The runs have a frozen core, and on our test molecules r²SCAN's 2p shifts of Al, Si, P and S were on average 6 to 7% larger than all-electron PySCF's, by up to 0.6 eV, and some metals' were off by as large a share or more. A small shift whose initial- and final-state parts nearly cancel can be off by a larger one. A member with unlike atoms of an element gives the sort that its note names. Unless the quantity names an element, that atom can be of another element from one member to the next, as the one that binds comes first. Outside metals each face has its own zero, its vacuum level, so a change of binding energy between faces includes that of their potentials, and spectra wouldn't show it as it stands. Members can differ in their site and coverage, and their own records have the known errors."], "members": [{"member": "Si(100)-(2×1), with one H on each dimer atom", "note": "1s of O in MoOCl4, bonded to Mo, and to Si of the surface; its own record has a doubt; its sort is unchecked against measurements", "r²SCAN": 535.67, "HSE06": 535.62, "PBEsol": 535.77}, {"member": "hydroxylated α-Al₂O₃(0001), with 15.3 bridging OH per nm²", "note": "1s of O in MoOCl4, bonded to Mo; its own record has a doubt; its sort is unchecked against measurements. Its energy was slow to settle, probably as electrons drifted into a level that the hole pulls down, so every functional's value may include some or all of that transfer. Its values, but for PBEsol's, are from a second start, which stops sooner, with less transfer of electrons, and where a transfer is real the first may be the better.", "HSE06": 536.0, "PBEsol": 535.71}, {"member": "hydroxylated monoclinic HfO₂(-111), with 2.3 terminal OH and 2.3 bridging OH per nm²", "note": "1s of O in MoOCl4, bonded to Mo; its own record has a doubt; its sort is unchecked against measurements. Its energy was slow to settle, probably as electrons drifted into a level that the hole pulls down, so every functional's value may include some or all of that transfer.", "r²SCAN": 536.74, "HSE06": 536.93, "PBEsol": 536.69}, {"member": "amorphous SiO₂ with 4.1 OH per nm²", "note": "1s of O in MoOCl4, bonded to Mo; its sort is unchecked against measurements", "r²SCAN": 537.98, "HSE06": 538.14, "PBEsol": 537.92}, {"member": "α-cristobalite SiO₂(101) with 4.9 single silanols per nm²", "note": "1s of O in MoOCl4, bonded to Mo; its sort is unchecked against measurements", "r²SCAN": 537.98, "HSE06": 538.13, "PBEsol": 537.92}]}]}